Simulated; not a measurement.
{"formula": "Cs2PbCl2F2", "space_group": "I4/mmm", "property": "band gap", "method": {"name": "HSE06, without phonons or spin–orbit coupling, but for the values that name the coupling", "program": "dft", "known_error": "In our tests on ten halides of Tl or Pb, HSE06 without spin–orbit coupling missed the measured gap by 0.3 eV on average, either way."}, "notes": ["The change that spin–orbit coupling makes to the gap is from HSE06 made self-consistent with it.", "In our tests on five halides of Tl or Pb, HSE06's gap with the coupling was 0.4 to 1.0 eV narrower than the measured one.", "Coordinates of k are in the reciprocal axes of the conventional cell."], "values": {"band_gap_eV": 4.36, "gap_type": "direct", "valence_top_at": "zone-boundary point k = (0.5, 0.5, 0)", "conduction_bottom_at": "zone-boundary point k = (0.5, 0.5, 0)", "least_direct_gap_eV": 4.36, "band_gap_with_spin_orbit_eV": 3.52, "least_direct_gap_with_spin_orbit_eV": 3.52}, "structure": {"cell": {"a": 4.868, "c": 17.085}, "sites": [["Cs", "4e", 0, 0, 0.3695], ["Pb", "2a", 0, 0, 0], ["Cl", "4e", 0, 0, 0.1689], ["F", "4c", 0, 0.5, 0]], "relaxed_in": "r²SCAN+rVV10", "starting_structure": "a calculated one, made by putting other elements into a structure from the Materials Project or the Crystallography Open Database and relaxing it with the learned potential PET-OMat"}, "ground_state": {"method": "r²SCAN+rVV10", "program": "dft", "energy_above_hull_meV_per_atom": 29, "band_gap_eV": 3.69, "band_gap_with_spin_orbit_eV": 2.86, "magnetic_order": "none"}, "notes_on_the_results": {"notes": ["The valence bands are as high at the zone-boundary point k = (0.5, 0.5, 0.5), to within 0.01 eV."]}, "run_times": {"this_property": ["HSE06 single point with band energies, 2 runs (7 atoms): 10 s (32 k-points, bands at 1 k-point) and 10 s (25 k-points, bands at 2 k-points) on 16 vCPUs (Intel Xeon).", "HSE06+SOC single point with band energies (7 atoms, 25 k-points, bands at 2 k-points): 86 s on 16 vCPUs (Intel Xeon).", "Together these used 28 vCPU-minutes."]}}